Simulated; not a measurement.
{"formula": "LiCoP2O7", "space_group": "P1", "property": "effective masses", "method": {"name": "r²SCAN+U without spin–orbit coupling or phonons, as the bare bands' conductivity masses, averaged over each edge's carriers at 300 K", "program": "The DFT code and BoltzTraP2 26.3.1"}, "notes": ["A carrier's mass is the harmonic mean over directions.", "The distance to the next band is the least at one k-point, among the states within 0.1 eV of the edge.", "The moments are held in their order, which a real crystal may have lost at 300 K. Another order, even of nearly the same energy, can halve or double a heavy mass.", "Values are capped at 50 mₑ. A heavier mass is only rough, and the interpolation's noise can make it far too light.", "These masses can depend strongly on the U, and with the same U two codes differed by a quarter in one of our tests. Real carriers in such a crystal may hop as small polarons, which are left out.", "The remaining notes are on the crystal's structure and ground state.", "In our tests on oxides, the gap in r²SCAN with a U missed measured ones by 0.5 eV on average, and was about as often too wide as too narrow.", "r²SCAN+U can choose the wrong magnetic order, or give one to a crystal that really has none."], "caution": "Some of these results are doubtful; see the notes after them.", "values": {"electron_mass_mₑ": 14, "electron_masses_by_direction_mₑ": {"at 9° from b": 8.2, "at 4° from c": 11, "normal to the bc plane": "over 50"}, "electron_density_of_states_mass_mₑ": 11, "effective_density_of_conduction_states_at_300_K_per_cm3": 9.7e+20, "distance_to_the_next_conduction_band_of_its_spin_eV": 0.03, "hole_mass_mₑ": 6.4, "hole_masses_by_direction_mₑ": {"at 21° from the normal to the bc plane": 3.6, "at 4° from b": 7.4, "at 18° from [10−1]": 18}, "hole_density_of_states_mass_mₑ": 6.8, "effective_density_of_valence_states_at_300_K_per_cm3": 4.5e+20, "distance_to_the_next_valence_band_of_its_spin_eV": 0.07}, "structure": {"cell": {"a": 4.475, "b": 5.165, "c": 5.19, "alpha": 103.18, "beta": 97.68, "gamma": 97.67}, "sites": [["Li", "1a", 0, 0, 0], ["Co", "1a", 0.973, 0.6567, 0.3956], ["P", "1a", 0.382, 0.5336, 0.9466], ["P", "1a", 0.5581, 0.1122, 0.5219], ["O", "1a", 0.1749, 0.4396, 0.1339], ["O", "1a", 0.2178, 0.6651, 0.7517], ["O", "1a", 0.2598, 0.9646, 0.3396], ["O", "1a", 0.458, 0.2491, 0.7993], ["O", "1a", 0.6876, 0.7087, 0.0853], ["O", "1a", 0.7154, 0.3224, 0.4058], ["O", "1a", 0.7705, 0.9276, 0.6128]], "relaxed_in": "r²SCAN+U (U = 2.3 eV on Co)", "starting_structure": "a calculated one from the Materials Project"}, "ground_state": {"method": "r²SCAN+U", "program": "dft", "energy_above_hull_meV_per_atom": 15, "magnetic_order": "antiferromagnetic", "kind_of_order_is_decided_in_this_method": false}, "notes_on_the_results": {"notes": ["Electrons: 8.24 mₑ at 9° from b, 11.4 at 4° from c and 890 normal to the bc plane, with a harmonic mean of 14.3. Their density-of-states mass, with all bands and valleys, is 11.4 mₑ. At the edge's own wavevector, the next band of its spin lies 0.09 eV higher. Among the states within 0.1 eV of the edge, that vertical distance falls to about 0.03 eV.", "The gap of these bands, 1.68 eV, is well under HSE06's, 2.99, but HSE06 can overstate the gaps of such compounds, so either may be the nearer.", "The magnetic cell is twice as large as the crystal's primitive cell. That folds the bands, so the next band can be the same one, brought from another wavevector.", "The remaining notes are on the crystal's structure and ground state.", "The crystal's relaxation began in space group C2 with 11 atoms in the primitive cell, and didn't keep that symmetry.", "Another structure of this formula, one from the Materials Project in space group P2_1, lies 9 meV per atom below the crystal."], "on_the_method": {"known_error": "We have no test on magnets or on bands as narrow as its electrons' and holes', whose masses depend strongly on the functional and the U, and whose real carriers often hop as small polarons."}}, "run_times": {"this_property": ["r²SCAN+U single point with band energies, 4 runs (22 atoms, 168 k-points, spin-polarised): from 67 s to 2.3 min (both of those: bands at 320 k-points) on 16 vCPUs, summing to 6.7 min.", "BoltzTraP2, band interpolation and Boltzmann transport (22 atoms, 14 bands, 398 irreducible k-points): 11 s on 4 vCPUs (AMD EPYC).", "Together these used 1.8 vCPU-hours."]}}